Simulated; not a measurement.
{"formula": "BaYCu10", "space_group": "Pmmm", "property": "Bader charges", "method": {"name": "r²SCAN, with Bader's analysis of the density", "program": "our DFT code", "known_error": "In our tests on over 100 crystals, our DFT code's and VASP's mean charges of an element differed by 0.01 e in the median, and by about 0.3 e at most, in perchlorates, where our DFT code's match a calculation with all the electrons."}, "notes": ["A Bader charge is not an oxidation state: in a salt it's usually smaller, and in an alloy it also counts how the atoms share the space.", "Our own script averages the atoms' charges, and gives any maximum of the density on a bond between two like atoms of a non-metal or metalloid to those atoms.", "Electrons between the atoms, as in an electride, count as an atom's unless the density has a maximum there."], "values": {"mean_charges_e": {"Ba": 1.15, "Y": 1.76, "Cu": -0.29}, "mean_basin_volumes_Å3": {"Ba": 23.5, "Y": 15.2, "Cu": 14.8}}, "structure": {"cell": {"a": 4.005, "b": 5.175, "c": 9.019}, "sites": [["Ba", "1a", 0, 0, 0], ["Y", "1g", 0, 0.5, 0.5], ["Cu", "1d", 0.5, 0, 0.5], ["Cu", "1f", 0.5, 0.5, 0], ["Cu", "2q", 0, 0, 0.3432], ["Cu", "2r", 0, 0.5, 0.1808], ["Cu", "4v", 0.5, 0.2603, 0.2673]], "relaxed_in": "r²SCAN", "starting_structure": "a calculated one from the Alexandria database"}, "ground_state": {"method": "r²SCAN", "program": "our DFT code", "energy_above_hull_meV_per_atom": 35, "magnetic_order": "none"}, "run_times": {"this_property": ["Our DFT code, r²SCAN single point with Bader charges (12 atoms, 448 k-points): 2.1 min on 4 vCPUs (Intel Xeon)."]}}